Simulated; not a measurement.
{"material": "amorphous Be₀.₉Ba₀.₁O₀.₈₆N₀.₁ on monolayer MoSe₂", "family": "amorphous insulators on monolayer channels", "design": {"channel": "MoSe2", "host": "Be", "guest": "Ba", "share": 0.1, "nitrogen": 0.1}, "what": "one periodic stack of amorphous Be₀.₉Ba₀.₁O₀.₈₆N₀.₁ and monolayer MoSe₂, with two interfaces", "formula": "Ba9Be79Mo12H8N8O80Se24", "method": "A stack is periodic, with one perfect trigonal prismatic sheet of 12 formula units between the two faces of a film of the insulator. The film was melted and quenched alone by the learned potential PET-MAD, with every mass set to 25 u, and four hydrogens on each face, which extra anions balance (two H₂O in an oxide). Restraints kept it within 21 Å, the anions apart, and each hydrogen on an anion near its face. That potential, with D3's dispersion, laid the sheet on the film and set the stack's height. Then r²SCAN+rVV10 relaxed its atoms for up to about eight steps at Γ, and r²SCAN at one other k-point lined up the sheet and the film's middle by the potentials at their atoms. The insulator's edges are medians over 6 cells of the glass alone, which PET-MAD quenched and r²SCAN relaxed. They are from PBE0 with 1/ε∞ of exact exchange, in one snapshot of PET-MAD's zero-point and 300 K vibrations. The sheet is cut from the 2H crystal, as r²SCAN+rVV10 relaxes that. Its edges are the free sheet's in HSE06, each moved as spin–orbit coupling moves r²SCAN's. The code is our DFT code, but for the crystal, the spin–orbit shifts and the glass's ε∞, which are VASP's.", "check_against_measurements": {"summary": "This method failed its check, against 20 barriers for holes by photoemission on MoS₂ and WS₂ of one or more layers. A change of insulator was 1.31 eV off (root mean square), where 0.5 was allowed and predicting no change gives 1.28. The values were 1.0 eV off, and the worst, one each of TiO₂ and ZnO, 2.5 eV. Three changes of channel on silica were 0.95 eV off, against 0.57. Six conduction edges by internal photoemission were from 0.4 eV too low to 1.4 eV too high. These figures are from before hydrogen was tethered to the anions in the melt. The channel's gap, which the barrier for electrons subtracts, is unchecked, as are the density, the permittivity and the bonds.", "properties": {}}, "caveats": ["The barriers rest on the dipoles of the film's faces, which the potential and the assumed amount of hydrogen set, and the standard errors leave that out. The potential feels no long-range field, and nothing keeps a film unpolarised. So a stack's barriers are for the film's middle, between faces whose own can differ by 2 eV. An insulator that is grown on a sheet may meet it quite differently, and its screening of the sheet's gap isn't included.", "A stack has a gap if r²SCAN gives it over 0.3 eV at its one k-point. The others are averaged in, and the mean is unsound if they are the majority.", "By our own rule, a cell is partly crystallised if its cations' strongest Bragg peak is over half a perfect crystal's. Glassy ones have 0.15 to 0.4 of it, and some lie between.", "The hybrid's gaps of these glasses can miss those of real films by about 2 eV either way. Silica's is 9.9 eV against a measured 8.9 (Afanas'ev and Stesmans, 2000).", "The quick quench leaves defects in some films, such as molecules of water, or silicon with under four anions."], "this_stack": {"electron_barrier_ev": 3.977, "hole_barrier_ev": 0.885, "r2scan_gap_at_one_k_point_ev": 0.897}, "mean_of_all_stacks": {"electron_barrier_ev": 3.432, "hole_barrier_ev": 1.429, "percent_with_a_gap": 93.75}, "partly_crystallised": false, "strongest_bragg_peak_of_the_cations": 0.113, "closest_pair_across_without_hydrogen": {"atoms": "Se–O", "angstrom": 3.13}, "hydrogens_on_no_anion": 0, "oxygens_with_two_or_more_hydrogens": 0, "quench_ps": 15.3, "structure_from_learned_potential": {"lattice_angstrom": [[11.46, 0.0, 0.0], [-5.73, 9.924, 0.0], [0.0, 0.0, 24.674]], "sites_fractional": [["Mo", 0.1434, 0.6469, 0.0647], ["Se", 0.8114, 0.3152, 0.9967], ["Se", 0.8102, 0.3146, 0.1298], ["Mo", 0.3102, 0.9806, 0.0649], ["Se", 0.9776, 0.6478, 0.9974], ["Se", 0.9768, 0.6467, 0.132], ["Mo", 0.1436, 0.1474, 0.0649], ["Se", 0.8118, 0.8141, 0.9972], ["Se", 0.8101, 0.8146, 0.1319], ["Mo", 0.3101, 0.4806, 0.0648], ["Se", 0.9782, 0.1476, 0.9971], ["Se", 0.9769, 0.1476, 0.1317], ["Mo", 0.4765, 0.8133, 0.0643], ["Se", 0.1446, 0.4813, 0.9971], ["Se", 0.1434, 0.4804, 0.1318], ["Mo", 0.4771, 0.3154, 0.0644], ["Se", 0.1431, 0.9785, 0.9991], ["Se", 0.1422, 0.9803, 0.1315], ["Mo", 0.6446, 0.6478, 0.0645], ["Se", 0.3104, 0.3146, 0.9979], ["Se", 0.3106, 0.3146, 0.1318], ["Mo", 0.8121, 0.981, 0.0641], ["Se", 0.4769, 0.6464, 0.9976], ["Se", 0.4775, 0.6476, 0.1315], ["Mo", 0.6436, 0.1477, 0.0631], ["Se", 0.3095, 0.8142, 0.998], ["Se", 0.3106, 0.8133, 0.1315], ["Mo", 0.8104, 0.4821, 0.064], ["Se", 0.4753, 0.1473, 0.9968], ["Se", 0.4789, 0.1496, 0.1299], ["Mo", 0.9761, 0.8127, 0.0651], ["Se", 0.6429, 0.48, 0.9975], ["Se", 0.6444, 0.4823, 0.1317], ["Mo", 0.9781, 0.3141, 0.0641], ["Se", 0.6438, 0.98, 0.9969], ["Se", 0.6444, 0.9806, 0.13], ["Be", 0.3439, 0.9302, 0.3691], ["O", 0.917, 0.361, 0.359], ["O", 0.3337, 0.4546, 0.6457], ["Be", 0.3417, 0.5751, 0.6077], ["O", 0.4465, 0.6029, 0.5598], ["O", 0.6528, 0.0531, 0.375], ["Be", 0.5481, 0.8942, 0.4891], ["Be", 0.7208, 0.5508, 0.7834], ["Be", 0.9628, 0.2481, 0.3889], ["O", 0.2362, 0.7396, 0.685], ["Be", 0.3129, 0.23, 0.7217], ["O", 0.4049, 0.2081, 0.6052], ["Be", 0.8035, 0.048, 0.3854], ["O", 0.7244, 0.6817, 0.553], ["O", 0.3939, 0.1735, 0.8371], ["Be", 0.8655, 0.6786, 0.5723], ["O", 0.8387, 0.5006, 0.4031], ["Be", 0.0041, 0.9183, 0.6552], ["O", 0.908, 0.9521, 0.5118], ["Be", 0.053, 0.7609, 0.3421], ["O", 0.1964, 0.1783, 0.4659], ["Ba", 0.8873, 0.9367, 0.7748], ["Be", 0.6167, 0.6907, 0.7412], ["Be", 0.1205, 0.525, 0.8183], ["Be", 0.9078, 0.4287, 0.6777], ["N", 0.2307, 0.4679, 0.8107], ["O", 0.1307, 0.0066, 0.7989], ["O", 0.4372, 0.7049, 0.6588], ["O", 0.1081, 0.9878, 0.6019], ["O", 0.8331, 0.7375, 0.4543], ["O", 0.7713, 0.3045, 0.7033], ["Be", 0.0789, 0.8324, 0.5907], ["Be", 0.7547, 0.7479, 0.6174], ["O", 0.1253, 0.3229, 0.4003], ["Be", 0.5839, 0.1602, 0.3779], ["Be", 0.9253, 0.2714, 0.4881], ["N", 0.9038, 0.7587, 0.6327], ["Be", 0.997, 0.9372, 0.5549], ["O", 0.8856, 0.2945, 0.2511], ["Ba", 0.1739, 0.6995, 0.4949], ["O", 0.4533, 0.5021, 0.329], ["Be", 0.9725, 0.8419, 0.4753], ["Be", 0.3767, 0.0325, 0.8488], ["O", 0.4301, 0.0802, 0.3907], ["O", 0.883, 0.3815, 0.5009], ["O", 0.7253, 0.8691, 0.6186], ["O", 0.4534, 0.6984, 0.2688], ["Be", 0.2257, 0.315, 0.6233], ["Be", 0.7059, 0.1525, 0.6898], ["Be", 0.2438, 0.1484, 0.8262], ["Be", 0.1667, 0.6227, 0.3067], ["Be", 0.5634, 0.5828, 0.5802], ["Be", 0.4451, 0.567, 0.6786], ["O", 0.2299, 0.5364, 0.3245], ["Be", 0.7561, 0.3443, 0.3727], ["O", 0.0736, 0.853, 0.7091], ["Be", 0.853, 0.8207, 0.3023], ["O", 0.4261, 0.811, 0.5273], ["Be", 0.9175, 0.2431, 0.623], ["O", 0.5151, 0.7822, 0.3774], ["O", 0.9181, 0.3787, 0.6103], ["Be", 0.9118, 0.2716, 0.3095], ["O", 0.5822, 0.4305, 0.8055], ["Be", 0.2332, 0.8718, 0.6931], ["O", 0.1737, 0.7796, 0.5917], ["O", 0.0129, 0.2219, 0.5207], ["Be", 0.1992, 0.6876, 0.6264], ["O", 0.6979, 0.7161, 0.2913], ["Be", 0.1885, 0.3266, 0.7783], ["O", 0.7293, 0.6185, 0.8789], ["Be", 0.3575, 0.7341, 0.7046], ["O", 0.6923, 0.2567, 0.4255], ["Be", 0.809, 0.7726, 0.394], ["Be", 0.8724, 0.6564, 0.8528], ["Ba", 0.6793, 0.2452, 0.8039], ["O", 0.3291, 0.0254, 0.4921], ["Be", 0.9523, 0.7087, 0.6851], ["O", 0.0669, 0.2759, 0.6333], ["O", 0.4868, 0.5883, 0.8472], ["Ba", 0.6174, 0.1253, 0.253], ["O", 0.6787, 0.6146, 0.3865], ["N", 0.3129, 0.0208, 0.2462], ["O", 0.4691, 0.5702, 0.7406], ["Be", 0.034, 0.1035, 0.3106], ["Be", 0.2209, 0.0473, 0.4676], ["Be", 0.9507, 0.5074, 0.3685], ["Be", 0.1664, 0.9344, 0.7581], ["Be", 0.2697, 0.8874, 0.2847], ["Be", 0.3805, 0.7777, 0.2782], ["O", 0.6852, 0.466, 0.475], ["Be", 0.5844, 0.5393, 0.8475], ["O", 0.1931, 0.894, 0.3406], ["Be", 0.0682, 0.1807, 0.6843], ["O", 0.4897, 0.0027, 0.8326], ["Be", 0.6091, 0.7797, 0.2777], ["Be", 0.6072, 0.6017, 0.3331], ["Be", 0.8179, 0.9981, 0.6486], ["Be", 0.6337, 0.8165, 0.4166], ["O", 0.2427, 0.9184, 0.8732], ["Be", 0.1374, 0.1936, 0.4107], ["Be", 0.3979, 0.5402, 0.7959], ["O", 0.1523, 0.6521, 0.8493], ["O", 0.218, 0.1939, 0.6733], ["Be", 0.5643, 0.903, 0.7281], ["O", 0.2897, 0.2739, 0.7804], ["Be", 0.132, 0.7688, 0.8624], ["N", 0.152, 0.1074, 0.8847], ["Be", 0.6966, 0.1214, 0.4378], ["Be", 0.7525, 0.7889, 0.5004], ["Be", 0.1204, 0.9484, 0.862], ["O", 0.5421, 0.4405, 0.5619], ["O", 0.5709, 0.0322, 0.4755], ["O", 0.666, 0.9328, 0.2868], ["O", 0.234, 0.7376, 0.2652], ["Be", 0.0885, 0.9467, 0.3769], ["Be", 0.5651, 0.9188, 0.3423], ["O", 0.4304, 0.8035, 0.7591], ["O", 0.0525, 0.4507, 0.6918], ["O", 0.9936, 0.7991, 0.5353], ["O", 0.446, 0.2256, 0.7307], ["Be", 0.1563, 0.237, 0.5176], ["Be", 0.3772, 0.5702, 0.3063], ["O", 0.1562, 0.2013, 0.2712], ["Be", 0.0296, 0.3703, 0.7418], ["Be", 0.2081, 0.476, 0.3843], ["N", 0.564, 0.0447, 0.7195], ["Ba", 0.6256, 0.407, 0.6603], ["Be", 0.7706, 0.3922, 0.4591], ["Be", 0.3787, 0.7328, 0.407], ["Be", 0.4451, 0.289, 0.7923], ["O", 0.2617, 0.2994, 0.5615], ["O", 0.097, 0.9214, 0.4396], ["Ba", 0.4061, 0.7625, 0.8695], ["Be", 0.4015, 0.3128, 0.5712], ["Be", 0.4399, 0.9464, 0.7726], ["O", 0.1163, 0.0925, 0.3645], ["O", 0.3401, 0.8423, 0.4189], ["O", 0.9836, 0.4353, 0.7878], ["N", 0.8582, 0.1472, 0.4429], ["O", 0.0524, 0.6277, 0.3385], ["N", 0.6147, 0.7927, 0.4812], ["Be", 0.4219, 0.0067, 0.4501], ["Be", 0.4203, 0.0741, 0.7123], ["O", 0.7933, 0.1203, 0.6481], ["O", 0.8139, 0.5203, 0.5686], ["O", 0.0018, 0.7866, 0.8629], ["O", 0.6049, 0.6299, 0.6459], ["O", 0.9098, 0.5645, 0.7051], ["Be", 0.9175, 0.0858, 0.4893], ["Be", 0.7595, 0.5765, 0.4291], ["O", 0.9525, 0.0195, 0.6766], ["O", 0.1984, 0.5622, 0.6016], ["Ba", 0.4539, 0.4941, 0.454], ["Ba", 0.4538, 0.0166, 0.5784], ["Be", 0.822, 0.009, 0.2969], ["Be", 0.9298, 0.529, 0.7651], ["Be", 0.6013, 0.7767, 0.6559], ["O", 0.0594, 0.2491, 0.7442], ["N", 0.9109, 0.1424, 0.3336], ["O", 0.7763, 0.8936, 0.3897], ["O", 0.6385, 0.2731, 0.3307], ["Be", 0.6858, 0.5003, 0.5346], ["Be", 0.4947, 0.728, 0.5272], ["Ba", 0.3718, 0.2374, 0.3215], ["O", 0.3147, 0.0105, 0.6632], ["O", 0.9197, 0.9611, 0.279], ["Be", 0.2676, 0.104, 0.6332], ["O", 0.654, 0.8381, 0.7192], ["O", 0.4279, 0.9093, 0.3133], ["O", 0.941, 0.8019, 0.3506], ["Be", 0.8753, 0.4279, 0.5595], ["O", 0.8458, 0.5519, 0.8082], ["O", 0.289, 0.5848, 0.4268], ["O", 0.7348, 0.6794, 0.7619], ["Be", 0.0915, 0.435, 0.6338], ["O", 0.3056, 0.9472, 0.7548], ["H", 0.1293, 0.2237, 0.2379], ["H", 0.9103, 0.3842, 0.2403], ["H", 0.2341, 0.038, 0.2421], ["H", 0.3328, 0.009, 0.2071], ["H", 0.2058, 0.1463, 0.919], ["H", 0.2441, 0.4461, 0.8498], ["H", 0.0731, 0.1238, 0.888], ["H", 0.7334, 0.672, 0.9097]]}, "structure_after_r2scan": {"lattice_angstrom": [[11.46, 0.0, 0.0], [-5.73, 9.924, 0.0], [0.0, 0.0, 24.674]], "sites_fractional": [["Mo", 0.1339, 0.6282, 0.0657], ["Se", 0.8028, 0.297, 0.9963], ["Se", 0.8002, 0.2956, 0.1305], ["Mo", 0.301, 0.9623, 0.0652], ["Se", 0.9688, 0.6296, 0.9976], ["Se", 0.9665, 0.6273, 0.1329], ["Mo", 0.1343, 0.1287, 0.0655], ["Se", 0.8024, 0.7964, 0.9981], ["Se", 0.8007, 0.7958, 0.1329], ["Mo", 0.301, 0.4632, 0.0658], ["Se", 0.9687, 0.1293, 0.9979], ["Se", 0.9678, 0.1295, 0.1329], ["Mo", 0.4675, 0.7951, 0.0651], ["Se", 0.1354, 0.4633, 0.9978], ["Se", 0.1337, 0.4617, 0.1333], ["Mo", 0.4687, 0.2973, 0.0645], ["Se", 0.1336, 0.9604, 0.9988], ["Se", 0.1333, 0.9616, 0.1328], ["Mo", 0.6344, 0.6293, 0.065], ["Se", 0.3014, 0.2976, 0.9986], ["Se", 0.3021, 0.2958, 0.1328], ["Mo", 0.802, 0.9628, 0.065], ["Se", 0.467, 0.6284, 0.9978], ["Se", 0.4685, 0.6296, 0.133], ["Mo", 0.6352, 0.1291, 0.0628], ["Se", 0.2996, 0.7951, 0.9985], ["Se", 0.3016, 0.7957, 0.1328], ["Mo", 0.8007, 0.4628, 0.0641], ["Se", 0.4662, 0.1289, 0.9965], ["Se", 0.4716, 0.1318, 0.1299], ["Mo", 0.9674, 0.7946, 0.0656], ["Se", 0.6338, 0.4626, 0.9971], ["Se", 0.635, 0.4631, 0.1323], ["Mo", 0.9686, 0.296, 0.0648], ["Se", 0.6346, 0.9605, 0.9968], ["Se", 0.6347, 0.9631, 0.1315], ["Be", 0.3426, 0.9311, 0.3699], ["O", 0.9181, 0.3641, 0.3593], ["O", 0.3316, 0.4592, 0.6449], ["Be", 0.3434, 0.5807, 0.6068], ["O", 0.448, 0.6062, 0.559], ["O", 0.6526, 0.0575, 0.3739], ["Be", 0.55, 0.8966, 0.4881], ["Be", 0.7191, 0.5502, 0.7848], ["Be", 0.9639, 0.2519, 0.3884], ["O", 0.2372, 0.7469, 0.6833], ["Be", 0.3145, 0.2333, 0.7225], ["O", 0.4134, 0.2161, 0.606], ["Be", 0.8055, 0.051, 0.3852], ["O", 0.7278, 0.6864, 0.5528], ["O", 0.3916, 0.1729, 0.8387], ["Be", 0.8753, 0.6883, 0.5758], ["O", 0.8396, 0.5041, 0.4023], ["Be", 0.0086, 0.9222, 0.6526], ["O", 0.9025, 0.956, 0.5162], ["Be", 0.0543, 0.7633, 0.3404], ["O", 0.2006, 0.1825, 0.4646], ["Ba", 0.8901, 0.9339, 0.7691], ["Be", 0.6139, 0.6899, 0.742], ["Be", 0.1174, 0.5234, 0.82], ["Be", 0.9113, 0.4346, 0.6777], ["N", 0.2294, 0.4683, 0.8119], ["O", 0.1291, 0.003, 0.8008], ["O", 0.4356, 0.7087, 0.659], ["O", 0.1167, 0.9944, 0.5999], ["O", 0.8418, 0.7431, 0.4542], ["O", 0.7747, 0.3097, 0.7039], ["Be", 0.1273, 0.8704, 0.5765], ["Be", 0.7519, 0.7532, 0.6176], ["O", 0.1265, 0.3249, 0.3986], ["Be", 0.5824, 0.1626, 0.3788], ["Be", 0.9268, 0.2753, 0.4876], ["N", 0.8959, 0.7657, 0.6349], ["Be", 0.9917, 0.9354, 0.557], ["O", 0.892, 0.3098, 0.2508], ["Ba", 0.1802, 0.6845, 0.4951], ["O", 0.4546, 0.5034, 0.3287], ["Be", 0.9836, 0.8372, 0.474], ["Be", 0.3756, 0.0318, 0.8492], ["O", 0.428, 0.0817, 0.3915], ["O", 0.8834, 0.3843, 0.501], ["O", 0.7183, 0.8726, 0.6185], ["O", 0.455, 0.6996, 0.2673], ["Be", 0.2275, 0.3199, 0.6217], ["Be", 0.7091, 0.1578, 0.6898], ["Be", 0.2417, 0.1467, 0.8273], ["Be", 0.1673, 0.6241, 0.3047], ["Be", 0.5644, 0.5867, 0.5805], ["Be", 0.4422, 0.5691, 0.6786], ["O", 0.2322, 0.5394, 0.3231], ["Be", 0.7573, 0.347, 0.3732], ["O", 0.077, 0.8589, 0.7087], ["Be", 0.8543, 0.8241, 0.3023], ["O", 0.4298, 0.8138, 0.527], ["Be", 0.9209, 0.2493, 0.6223], ["O", 0.5183, 0.7851, 0.3766], ["O", 0.9211, 0.3848, 0.6103], ["Be", 0.9166, 0.279, 0.3088], ["O", 0.581, 0.4303, 0.8077], ["Be", 0.235, 0.8789, 0.6922], ["O", 0.2032, 0.8019, 0.5867], ["O", 0.0179, 0.2292, 0.5194], ["Be", 0.2115, 0.7017, 0.6237], ["O", 0.6996, 0.7178, 0.291], ["Be", 0.1858, 0.3257, 0.7789], ["O", 0.7271, 0.6193, 0.8798], ["Be", 0.3562, 0.7386, 0.7043], ["O", 0.6917, 0.2599, 0.4261], ["Be", 0.8135, 0.7782, 0.3945], ["Be", 0.8706, 0.6558, 0.8542], ["Ba", 0.6806, 0.2472, 0.8042], ["O", 0.3302, 0.0287, 0.4941], ["Be", 0.953, 0.7149, 0.6842], ["O", 0.0702, 0.282, 0.6323], ["O", 0.487, 0.592, 0.8473], ["Ba", 0.6216, 0.1282, 0.2559], ["O", 0.6805, 0.6204, 0.3874], ["N", 0.3147, 0.0237, 0.2457], ["O", 0.466, 0.5693, 0.7407], ["Be", 0.0358, 0.1081, 0.3093], ["Be", 0.2251, 0.0524, 0.4671], ["Be", 0.9518, 0.511, 0.3679], ["Be", 0.1676, 0.9349, 0.7589], ["Be", 0.2738, 0.8901, 0.2848], ["Be", 0.382, 0.7788, 0.2773], ["O", 0.6909, 0.4733, 0.4761], ["Be", 0.5828, 0.5404, 0.8481], ["O", 0.1951, 0.8956, 0.3395], ["Be", 0.0702, 0.1852, 0.6828], ["O", 0.4904, 0.0042, 0.8334], ["Be", 0.6103, 0.7811, 0.2779], ["Be", 0.6089, 0.6043, 0.3336], ["Be", 0.8191, 0.003, 0.646], ["Be", 0.6371, 0.8187, 0.4158], ["O", 0.2423, 0.9166, 0.8748], ["Be", 0.1399, 0.1966, 0.4095], ["Be", 0.396, 0.5408, 0.7962], ["O", 0.1478, 0.6479, 0.8534], ["O", 0.2215, 0.1986, 0.6734], ["Be", 0.5656, 0.9052, 0.7293], ["O", 0.2867, 0.2721, 0.7817], ["Be", 0.1296, 0.7664, 0.8658], ["N", 0.1458, 0.1042, 0.8857], ["Be", 0.6974, 0.124, 0.4374], ["Be", 0.7592, 0.7985, 0.5016], ["Be", 0.1183, 0.9454, 0.8632], ["O", 0.5471, 0.4469, 0.5619], ["O", 0.571, 0.0341, 0.4747], ["O", 0.6669, 0.9345, 0.286], ["O", 0.2364, 0.7402, 0.2633], ["Be", 0.0906, 0.9501, 0.3758], ["Be", 0.566, 0.9214, 0.3424], ["O", 0.4287, 0.8058, 0.7594], ["O", 0.056, 0.4561, 0.6919], ["O", 0.0042, 0.8064, 0.5353], ["O", 0.4484, 0.23, 0.7321], ["Be", 0.1602, 0.2409, 0.5165], ["Be", 0.3793, 0.5718, 0.3053], ["O", 0.1576, 0.2081, 0.2697], ["Be", 0.0284, 0.3725, 0.7414], ["Be", 0.2119, 0.4778, 0.3829], ["N", 0.5671, 0.0484, 0.7206], ["Ba", 0.6301, 0.4155, 0.6609], ["Be", 0.7711, 0.3954, 0.4601], ["Be", 0.3815, 0.7349, 0.4059], ["Be", 0.4446, 0.2889, 0.7939], ["O", 0.266, 0.3024, 0.5608], ["O", 0.1031, 0.9261, 0.4383], ["Ba", 0.4023, 0.7618, 0.8675], ["Be", 0.4075, 0.3179, 0.5708], ["Be", 0.4414, 0.9501, 0.7727], ["O", 0.1178, 0.0953, 0.3629], ["O", 0.339, 0.8414, 0.4188], ["O", 0.9832, 0.4374, 0.7879], ["N", 0.8592, 0.1501, 0.4425], ["O", 0.052, 0.6291, 0.3359], ["N", 0.6185, 0.7963, 0.4805], ["Be", 0.4212, 0.008, 0.4514], ["Be", 0.4235, 0.0798, 0.7127], ["O", 0.7965, 0.1264, 0.6474], ["O", 0.8221, 0.5303, 0.5697], ["O", 0.0001, 0.7842, 0.867], ["O", 0.602, 0.6326, 0.6459], ["O", 0.9117, 0.5703, 0.705], ["Be", 0.9171, 0.0889, 0.491], ["Be", 0.7633, 0.5813, 0.4291], ["O", 0.9559, 0.0252, 0.6728], ["O", 0.1999, 0.5696, 0.6], ["Ba", 0.4598, 0.4965, 0.4561], ["Ba", 0.467, 0.0249, 0.5782], ["Be", 0.8227, 0.0107, 0.2965], ["Be", 0.9296, 0.5319, 0.765], ["Be", 0.5988, 0.7783, 0.6566], ["O", 0.0582, 0.2511, 0.7436], ["N", 0.9113, 0.1466, 0.3322], ["O", 0.7794, 0.8976, 0.3885], ["O", 0.6381, 0.2765, 0.3311], ["Be", 0.6947, 0.5153, 0.5354], ["Be", 0.5006, 0.7329, 0.527], ["Ba", 0.3727, 0.2409, 0.3206], ["O", 0.3202, 0.0174, 0.6632], ["O", 0.9212, 0.964, 0.2783], ["Be", 0.2761, 0.1128, 0.6336], ["O", 0.6521, 0.8371, 0.7203], ["O", 0.428, 0.9104, 0.3129], ["O", 0.9438, 0.8057, 0.3498], ["Be", 0.8788, 0.4345, 0.5596], ["O", 0.8457, 0.5533, 0.809], ["O", 0.2933, 0.5863, 0.4257], ["O", 0.7311, 0.6773, 0.763], ["Be", 0.0956, 0.4425, 0.6338], ["O", 0.3082, 0.9522, 0.7552], ["H", 0.1309, 0.2484, 0.2418], ["H", 0.9099, 0.4004, 0.2455], ["H", 0.234, 0.0383, 0.2419], ["H", 0.331, 0.006, 0.2069], ["H", 0.196, 0.1477, 0.9203], ["H", 0.2431, 0.4458, 0.8508], ["H", 0.0643, 0.1172, 0.8857], ["H", 0.7323, 0.6867, 0.9047]]}, "definitions": "The barrier for holes is the channel's valence edge less the insulator's, and that for electrons is the insulator's conduction edge less the channel's. By our own rule, the glass's valence edge passes over one filled level for every 20 anions, which in oxides usually puts it 0.2 to 0.7 eV under the highest, and with nitrogen can put it further. Its conduction edge passes over up to as many empty levels that are spread over fewer than ten atoms.", "run_times": ["r²SCAN and HSE06 on the channel in our DFT code, 2 runs (3 to 12 atoms): 10 to 58 s each on 16 vCPUs (AMD EPYC).", "melt, quench and vibrations of the glass with PET-MAD, 6 runs (143 atoms): 3,518 to 4,256 s each on 4 vCPUs (AMD EPYC).", "r²SCAN relaxation of the glass in our DFT code, 6 runs (143 atoms): 93 to 557 s each on 16 vCPUs (AMD EPYC, Intel Xeon).", "levels of the glass in our DFT code, once with HSE06 and twice with dielectric-dependent PBE0, 6 runs (143 atoms): 152 to 284 s each on 16 vCPUs (AMD EPYC, Intel Xeon).", "melt and quench of the film with PET-MAD, 16 runs (184 atoms): 2,862 to 7,077 s each on 4 vCPUs (AMD EPYC).", "relaxation of the sheet on the film with PET-MAD and D3, 16 runs (220 atoms): 398 to 995 s each on 4 vCPUs (AMD EPYC, Intel Xeon).", "r²SCAN+rVV10 relaxation of the stack in our DFT code, 16 runs (220 atoms): 69 to 180 s each on 16 vCPUs (AMD EPYC, Intel Xeon)."]}